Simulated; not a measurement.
{"formula": "Bi4V2O11", "space_group": "Cm", "property": "band gap", "method": {"name": "HSE06, without phonons or spin–orbit coupling, but for the values that name the coupling", "program": "dft", "known_error": "In our tests on 25 oxides of early transition metals to which it gave 2 to 4 eV, HSE06 missed the measured gap, mostly an edge of absorption, by 0.4 eV on average, and was usually too wide."}, "notes": ["HSE06's band edges were sought on its k-mesh, at points where the ground state's bands lie at or near their edges, and where its own levels pointed to a narrower gap. So a place that symmetry doesn't fix is usually taken from those bands, and is only rough.", "The change that spin–orbit coupling makes to the gap is from HSE06 made self-consistent with it.", "Coordinates of k are in the reciprocal axes of the conventional cell."], "caution": "The crystal's structure or ground state is in some doubt; see the notes after the results.", "values": {"band_gap_eV": 3.69, "gap_type": "indirect", "valence_top_at": "Γ", "conduction_bottom_at": "near k = (0, 0.63, 0)", "least_direct_gap_eV": 3.77, "least_direct_gap_at": "Γ", "band_gap_with_spin_orbit_eV": 3.41, "least_direct_gap_with_spin_orbit_eV": 3.52}, "structure": {"cell": {"a": 5.679, "b": 15.155, "c": 5.63, "beta": 92.2}, "sites": [["Bi", "4b", 0, 0.1612, 0], ["Bi", "4b", 0.0707, 0.3237, 0.4774], ["V", "2a", 0.0725, 0, 0.5127], ["V", "2a", 0.5022, 0, 0.9422], ["O", "2a", 0.2795, 0, 0.1187], ["O", "2a", 0.3732, 0, 0.6434], ["O", "2a", 0.9185, 0, 0.7547], ["O", "4b", 0.132, 0.3988, 0.9979], ["O", "4b", 0.3007, 0.2471, 0.2247], ["O", "4b", 0.3203, 0.2502, 0.7071], ["O", "4b", 0.4915, 0.4024, 0.3818]], "relaxed_in": "r²SCAN", "starting_structure": "a calculated one from the Materials Project"}, "ground_state": {"method": "r²SCAN", "program": "dft", "energy_above_hull_meV_per_atom": 17, "band_gap_eV": 2.83, "band_gap_with_spin_orbit_eV": 2.65, "magnetic_order": "none"}, "notes_on_the_results": {"notes": ["At their nearest, the two edges' k-points lie 0.26 Å⁻¹ apart.", "The remaining notes are on the crystal's structure and ground state.", "The crystal's relaxation began in space group P1 with 17 atoms in the primitive cell, and ended within 0.03 Å of the higher symmetry of space group Cm.", "Started from a learned potential's guess instead, DFT relaxes the crystal into another form, with space group P-1 and 14.68 Å³ per atom, which is 6 meV per atom lower.", "Such an estimate is often off by about 10 meV per atom. The estimate rests on a structure that a learned potential relaxed, and DFT didn't.", "Another structure of this formula, one from the Materials Project in space group P2_1/c, lies 11 meV per atom below the crystal."]}, "run_times": {"this_property": ["HSE06 single point with band energies, 2 runs (17 atoms): 30 s (18 k-points, bands at 3 k-points) and 43 s (48 k-points, bands at 9 k-points) on 16 vCPUs (AMD EPYC).", "HSE06+SOC single point with band energies (17 atoms, 18 k-points, bands at 3 k-points): 4.8 min on 16 vCPUs (AMD EPYC).", "Together these used 97 vCPU-minutes."]}}